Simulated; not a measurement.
{"fragment": "HCl", "formula": "HCl", "covered_by": "Cl*, 8 in the cell, or 7.8 a nm²", "face": "Ir(111)", "about": "Part of a network of reactions for the thermal atomic layer deposition of Ir on itself. The slab was cut from the crystal at rev-vdW-DF2's lattice (a = 3.859 Å), and is 11.1 Å thick, with its lowest 67% of atoms held. In rev-vdW-DF2's tests of this slab with Cl, CO and an adatom, a finer k-mesh than the energies' moved an energy of adsorption by up to 0.02 eV (1.0%), a wider cell (where the site was the same) by 0.05 eV (2.3%), and more held layers by 0.06 eV (2.9%), where the percentages are of those energies' mean size.", "method": "Plane-wave PAW DFT in our DFT code. rev-vdW-DF2 made the structures and vibrations, from starts that learned potentials proposed, and r²SCAN+rVV10, optB88-vdW and RPBE are single points on those structures. optB88-vdW is close kin to rev-vdW-DF2, so their agreement shows little. RPBE has no dispersion, so it binds large fragments too weakly, to the slab and to each other. A star marks what is adsorbed. Energies are electronic, with no zero-point energy unless they say so. PET-MAD ran with D3 dispersion. The slab is Ir96, with its lowest 64 atoms held, in a cell of 1.03 nm² by 30 Å, with a dipole correction. Its k-mesh is 2×2 shifted for structures and 3×3 shifted for energies, which are extrapolated from a Gaussian smearing of 0.2 eV. Each energy had a search for lower electronic states. rev-vdW-DF2's also tested for a magnet, and the other methods have spin only where it found one. In a bond or a structure the slab's atoms are marked (s) and the layer's (l), and z is from the slab's highest atom under the layer alone. Atoms count as bonded within 1.22 times the sum of their covalent radii plus 0.1 Å, and hollows of different stacking aren't told apart. Wavenumbers are with the slab held still, so by the reduced mass the stretch of a bond to one of its atoms is too low, by up to about half where that atom is much the lighter. The layer is held still too, so the stretch of a heavy atom's bond to one of its light atoms can be several times too low. The layer's copies are spectators, and whatever the equation names is added to them. Every structure has that same count, which stay whole on the slab but are arranged anew, and its energy is taken against the layer alone, as its own search arranged it, which needn't be the lowest way. What is added can squeeze the spectators into the rest of a small cell, which can cost more than on a wide face at this coverage. Only a metal atom that is added, bare or in a complex, may bond to spectators, and not if one of its ligands is their like. Any other bond to one counts as another species, and so as another step. Whether such a layer would form, or last at a process's temperature, isn't tested here.", "the_layer_alone_in_rev-vdW-DF2": {"copies_by_their_bonds": {"Cl to 1 Ir": 4, "Cl to 3 Ir": 4}}, "known_errors": ["Against 9 binding energies of H, O and small molecules on Ru, Rh and Ir, derived from measurements, the mean absolute error was 0.33 eV (29% of the mean size) in rev-vdW-DF2, 0.49 (43%) in r²SCAN+rVV10, 0.33 (29%) in optB88-vdW and 0.29 (25%) in RPBE. In rev-vdW-DF2, all of them were too strong. RPBE's error is mostly that of NH₃ and two alkanes, which it binds too weakly or not at all. In rev-vdW-DF2, 7 differences between them of over 0.2 eV (0.61 on average) were 25% off, and 100% had the right sign. So rev-vdW-DF2 missed our pass mark (0.2 eV and 25%, with differences under 50% off and 85% right in sign). Trends between faces are barely tested. No measured case had a halogen, a precursor or a large ligand, or was on Mo or a compound.", "That check is of clean faces. Among spectators only two values were checked, water's binding among O on Ru and CO's barrier to burning among O on Rh (with 0.44 of a layer, against the measured 0.5), and the mean absolute error was 0.18 eV (20% of the mean size) in rev-vdW-DF2, 0.33 (37%) in r²SCAN+rVV10, 0.18 (21%) in optB88-vdW and 0.27 (30%) in RPBE. These are too few for a pass.", "A lower arrangement may exist. A fragment that is no step's reactant has seldom had such a start.", "Of 161 random states and tops on covered faces, a search twice as long from another seed found one lower by over 0.1 eV for 29 (18%), by 1.12 eV at most, and only a higher one for 25. It found one for 1 of the 2 that had none.", "In 14 random cases with no spin in the narrower cells, VASP's r²SCAN+rVV10 gave the saddles' heights over their two ends within 0.008 eV of this program's on average (1.0% of their mean size), and 0.04 eV at worst."], "search": "The learned potential PET-MAD relaxed 56 starts, and then 32 changes to the lowest. Some were set aside, as it bonded to a spectator (16 starts); a spectator rose out of contact with the slab (2 starts). Another learned potential relaxed the lowest again. DFT relaxed 4 of the proposed structures.", "reaction": "HCl(g) → HCl*", "its_energy_eV": {"covered": {"rev-vdW-DF2": -0.22, "r²SCAN+rVV10": -0.25, "optB88-vdW": -0.26, "RPBE": 0.07, "range": "0.33 eV, 165% of their mean size (0.04 eV without RPBE)", "signs": "differ, but only by RPBE's"}, "clean": {"rev-vdW-DF2": -0.27, "r²SCAN+rVV10": -0.39, "optB88-vdW": -0.28, "RPBE": 0.22}}, "rise_from_the_clean_face_eV": {"rev-vdW-DF2": 0.05, "r²SCAN+rVV10": 0.14, "optB88-vdW": 0.02, "RPBE": -0.15, "range": "0.29 eV, of values near zero (0.12 eV without RPBE)", "signs": "differ, but only by RPBE's"}, "in_rev-vdW-DF2": {"bonded": "it lies clear of the slab", "bonded_on_the_clean_face": "Cl to 1 Ir", "bonds_to_the_slab_Å": "none, and the nearest contact is 4.04 Å", "own_bonds_Å": {"Cl1–H2": 1.31}, "bader_charge_e": -0.02, "bader_charges_e": {"Cl1": -0.31, "H2": 0.3}, "work_function_eV": {"the_layer_alone": 6.01, "with_it": 6.3}, "wavenumbers_cm-1": "32 48 71 305 349 2620", "to_the_nearest_spectators_Å": ["H2–Cl(l) 2.27", "Cl1–Cl(l) 3.48", "Cl1–Cl(l) 3.79"], "structure_Å": "Cl1 0.00 0.00 4.59; H2 -0.94 0.29 3.73; Cl(l) -2.63 0.85 2.34; Cl(l) 0.17 -2.09 1.82; Cl(l) 2.90 0.81 2.30"}, "notes": ["HCl* is bound differently on the clean face (Cl to 1 Ir), so the two faces' values are of unlike states."], "run_times": ["a search for a fragment's layers with the learned potential PET-MAD (112 atoms): 2,053 s on 16 vCPUs (AMD EPYC).", "anneals by molecular dynamics, and relaxations with a learned potential, and not DFT (104 atoms): 101 s on one shared H100.", "relaxations with a learned potential, and not DFT, 2 runs (104 to 106 atoms): 1 to 2 s each on one shared H100.", "rev-vdW-DF2 relaxation of a slab in our DFT code, 8 runs (104 to 106 atoms): 65 to 492 s each on 16 vCPUs (AMD EPYC).", "rev-vdW-DF2 single point on a slab in our DFT code, with a search for lower electronic states, 4 runs (104 to 106 atoms): 75 to 780 s each on 16 vCPUs (AMD EPYC).", "a search for a fragment's poses with the learned potential PET-MAD (98 atoms): 288 s on 16 vCPUs (AMD EPYC).", "a search for a fragment's poses among spectators with the learned potential PET-MAD (106 atoms): 412 s on 16 vCPUs (AMD EPYC).", "r²SCAN+rVV10 single point on a slab in our DFT code, with a search for lower electronic states, 2 runs (104 to 106 atoms): 359 to 376 s each on 16 vCPUs (AMD EPYC).", "optB88-vdW single point on a slab in our DFT code, with a search for lower electronic states, 2 runs (104 to 106 atoms): 101 to 127 s each on 16 vCPUs (AMD EPYC).", "RPBE single point on a slab in our DFT code, with a search for lower electronic states, 2 runs (104 to 106 atoms): 64 to 125 s each on 16 vCPUs (AMD EPYC).", "rev-vdW-DF2 force constants of an adsorbate by finite differences in our DFT code (106 atoms): 311 s on 16 vCPUs (AMD EPYC)."]}